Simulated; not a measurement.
{"formula": "Si2As2O7", "space_group": "P-1", "property": "effective masses", "method": {"name": "r²SCAN+rVV10 without spin–orbit coupling or phonons, as the bare bands' conductivity masses, averaged over each edge's carriers at 300 K", "program": "The DFT code and BoltzTraP2 26.3.1", "known_error": "We have no test on bands as narrow as its holes', whose masses depend strongly on the functional, and whose real carriers often hop as small polarons, while in our tests the electrons' masses of 12 semiconductors were 8% off HSE06's."}, "notes": ["A carrier's mass is the harmonic mean over directions.", "The distance to the next band is the least at one k-point, among the states within 0.1 eV of the edge.", "Coordinates of k are in the reciprocal axes of the conventional cell.", "The remaining notes are on the crystal's structure and ground state.", "The gap in r²SCAN+rVV10 is typically 20 to 30% too narrow, by our tests."], "caution": "The crystal's structure or ground state is in some doubt; see the notes after the results.", "values": {"electron_mass_mₑ": 1.8, "electron_masses_by_direction_mₑ": {"at 4° from [110]": 0.94, "at 4° from [1−10]": 2.2, "at 2° from the normal to the ab plane": 5.8}, "electron_mass_within_layers_mₑ": 3.1, "electron_density_of_states_mass_mₑ": 1.9, "effective_density_of_conduction_states_at_300_K_per_cm3": 6.6e+19, "conduction_bottom_at": "zone-boundary point k = (0.5, 0.5, 0.5)", "distance_to_the_next_conduction_band_eV": 0.13, "hole_mass_mₑ": 7.4, "hole_masses_by_direction_mₑ": {"at 4° from a": 3.3, "at 14° from the normal to the ac plane": 15, "at 15° from the normal to the ab plane": 29}, "hole_mass_within_layers_mₑ": 8.9, "hole_density_of_states_mass_mₑ": 9.1, "effective_density_of_valence_states_at_300_K_per_cm3": 6.9e+20, "valence_top_at": "zone-boundary point k = (0.5, 0.5, 0.5)", "distance_to_the_next_valence_band_eV": 0.01}, "structure": {"cell": {"a": 7.091, "b": 7.02, "c": 12.782, "alpha": 90.11, "beta": 81.1, "gamma": 87.84}, "sites": [["Si", "2i", 0.018, 0.2951, 0.1278], ["Si", "2i", 0.243, 0.158, 0.3832], ["Si", "2i", 0.3636, 0.2855, 0.5977], ["Si", "2i", 0.4081, 0.1748, 0.8114], ["As", "2i", 0.0057, 0.7516, 0.1119], ["As", "2i", 0.1946, 0.7168, 0.6342], ["As", "2i", 0.2403, 0.6908, 0.3345], ["As", "2i", 0.44, 0.247, 0.1522], ["O", "2i", 0.0706, 0.7783, 0.9743], ["O", "2i", 0.0472, 0.2867, 0.3904], ["O", "2i", 0.089, 0.5119, 0.1181], ["O", "2i", 0.1532, 0.7352, 0.7746], ["O", "2i", 0.2135, 0.4623, 0.629], ["O", "2i", 0.1997, 0.9388, 0.3601], ["O", "2i", 0.2063, 0.1648, 0.1434], ["O", "2i", 0.2421, 0.2988, 0.8873], ["O", "2i", 0.3212, 0.1719, 0.4952], ["O", "2i", 0.34, 0.1368, 0.6967], ["O", "2i", 0.4, 0.7013, 0.2117], ["O", "2i", 0.4072, 0.2465, 0.2947], ["O", "2i", 0.4455, 0.9795, 0.8716], ["O", "2i", 0.4159, 0.6448, 0.4196]], "relaxed_in": "r²SCAN+rVV10", "starting_structure": "a calculated one from the Alexandria database"}, "ground_state": {"method": "r²SCAN+rVV10", "program": "dft", "energy_above_hull_meV_per_atom": 56, "magnetic_order": "none"}, "notes_on_the_results": {"notes": ["The remaining notes are on the crystal's structure and ground state.", "The crystal's relaxation moved far from the starting structure."]}, "run_times": {"this_property": ["r²SCAN+rVV10 single point with band energies, 6 runs (44 atoms, 16 k-points): from 9 s (bands at 1 k-point) to 2.2 min (bands at 285 k-points) on 16 vCPUs (Intel Xeon), summing to 7.5 min.", "BoltzTraP2, band interpolation and Boltzmann transport (44 atoms, 10 bands, 532 irreducible k-points): 8 s on 4 vCPUs (AMD EPYC).", "Together these used 2.0 vCPU-hours."]}}